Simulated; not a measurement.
{"formula": "BaCuSn2", "space_group": "Cmcm", "property": "optical response and colour of a metal", "method": {"name": "r²SCAN", "program": "dft", "known_error": "In our tests on 21 metals, its reflectance near 633 nm missed the measured one by 4 percentage points in the median, but by 19 to 28 in copper, TiN and AuAl₂, and in an earlier test by 38 in VN."}, "notes": ["The spectrum is that of independent particles, without local fields or spin–orbit coupling. The free electrons' damping isn't calculated, but taken as 0.1 eV. The transitions between bands are smeared by 0.1 eV, and their lifetimes, which would smooth peaks and dips, are left out.", "A reflectance is a flat surface's at normal incidence, and the colour is that of its mirror reflection in daylight. They and ε are means over polarisations. The film is free-standing and has that mean ε, and the sunlight is AM1.5G. The sphere is far smaller than the wavelength, and a value for a range is a mean over photon energy. The dip is the lowest clear local minimum from 390 to 750 nm, and its place is only rough.", "r²SCAN puts the filled d bands of Cu too high, so any transitions from them begin too low, in a true metal by some tenths of an eV.", "The lowest plasmon is taken as the first energy at which ε₁ rises through zero with an ε₂ under 2, or under 5 if that zero is sharp. The strongest peak of energy loss can lie far higher. Over 8 eV ε₁ often grazes zero, so the plasmon can be many eV wide, and another zero could have counted. Its energy hasn't been tested against measurement."], "structure": {"cell": {"a": 4.833, "b": 19.423, "c": 4.673}, "sites": [["Ba", "4c", 0, 0.109, 0.25], ["Cu", "4c", 0, 0.3204, 0.25], ["Sn", "4c", 0, 0.4568, 0.25], ["Sn", "4c", 0, 0.7491, 0.25]], "relaxed_in": "r²SCAN", "starting_structure": "a calculated one from the Materials Project"}, "values": {"unscreened_plasma_energy_of_free_electrons_eV": 4.16, "least_unscreened_plasma_energy_over_polarisations_eV": 2.66, "polarisation_of_plasmon_and_onset": "along c", "lowest_plasmon_eV": 11.37, "interband_onset_eV": null, "reflectance_percent": {"450 nm": 43, "550 nm": 48, "633 nm": 49, "650 nm": 49}, "permittivity_at_633_nm": {"ε1": 1.1, "ε2": 15}, "dip_in_reflectance": {"wavelength_nm": 440, "reflectance_percent": 43}, "interband_ε2": {"0.5 eV": 38, "0.75 eV": 19, "1 eV": 16, "1.25 eV": 15, "1.5 eV": 15, "2 eV": 15, "3 eV": 13, "5 eV": 6.3}, "colour_CIELAB": {"L*": 75, "a*": 0, "b*": 4, "C*": 4}, "sunlight_absorbed_by_an_opaque_piece_percent": 47, "daylight_through_a_10_nm_film_percent": 31, "width_of_hyperbolic_range_eV": 0.0, "absorption_of_a_small_sphere_in_water_um2_per_um3": {"400 to 700 nm": 18, "700 to 1350 nm": 7.9}, "mean_interband_ε2_from_800_to_2500_nm": 18}, "ground_state": {"method": "r²SCAN", "program": "dft", "energy_above_hull_meV_per_atom": 25, "magnetic_order": "none"}, "notes_on_the_results": {"notes": ["The free electrons' plasma energy is 4.16 eV (4.6 along a, 2.7 along b and 4.9 along c). The plasmon is given for light polarised along c, where the crystal conducts best. That polarisation's ε₁ first rises through zero at 2.31 eV, but with an ε₂ of 15 that is too damped to count as a plasmon. The lowest zero that is sharp, or has little loss, is the plasmon at 11.37 eV.", "For light polarised along c, the ε₂ of the transitions between bands is already over 1 at 0.3 eV, the lowest energy that is looked at, so no onset is given. A clear window, in which it stays under 1 just above the plasmon, is looked for only where the plasmon lies under 5 eV.", "At 633 nm, by axis, ε is −1.1 + 12i along a, 5.7 + 16i along b and −1.4 + 18i along c. Depending on the polarisation, it reflects 47% along a, 46% along b and 53% along c, a contrast of 7 points.", "The absorption of a small sphere of it in water has no strong, clear peak between 0.5 and 5 eV, but rises to 81 μm² per μm³ by 5 eV. The sphere's plasmon needs ε₁ near −3.5 and a small ε₂.", "From 1.06 eV to 2.83 eV, ε₁ is negative for one polarisation and positive for another, and that is the widest of several such stretches. But to count as hyperbolic it has to be larger in size than ε₂ in both, and no such range is 0.05 eV wide. Within that stretch it comes nearest at 1.48 eV, where ε is −5.6 + 15i along a, 10 + 12i along b and −1.5 + 19i along c."]}, "run_times": {"this_property": ["r²SCAN single point with independent-particle optics (8 atoms, 270 k-points, 71 empty bands): 52 min on 4 vCPUs (AMD EPYC)."]}}